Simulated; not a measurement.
{"formula": "Mg2ZrPt", "space_group": "F-43m", "property": "orbital make-up of the electronic states", "method": {"name": "r²SCAN, with Löwdin's projections of the states", "program": "our DFT code", "known_error": "In our tests on 61 crystals, our DFT code and VASP agreed within 0.05 eV on a centre and 1 point on a share nine times in ten, but another choice of orbitals often changes a share by 10 to 60% of itself, and typically moves a centre by 0.1 eV, or by 0.3 for an early metal's d and 0.7 for a metal's p."}, "notes": ["Our DFT code projects the states on free atoms' orbitals, made orthogonal by Löwdin's method, and our own script averages over energy, so counts and shares are approximate.", "A shell's centre is the mean energy of the middle 80% of its filled states, over all its element's atoms, and its marks are the means around their 10% and 90% points. Its count includes its share of the bonds, so a formally empty shell has one too.", "Energies are from the valence-band top, and states are counted down to −12 eV, or −17 for Zr 4d. A shell may have gaps between its marks, so its centre is a mean and needn't be a level. Weight in a distant band can pull a mark far out, and the centre too.", "The shares of the highest filled and the lowest empty state are means over any states that are degenerate with them. Those within 0.3 eV can differ, since a flatter band nearby can outweigh that state.", "These states are calculated without spin–orbit coupling, which would split Pt 5d, and could mix or swap the make-up of the band edges.", "The remaining notes are on the crystal's structure and ground state.", "The ground state's two gaps alone don't show whether spin–orbit coupling has inverted the bands.", "In an intermetallic compound, boride, carbide or silicide of a transition metal, the gap in r²SCAN can be too wide as well as too narrow."], "caution": "Some of these results are doubtful; see the notes after them.", "values": {"filled_shells": {"Zr 4d": {"electrons_per_atom": 3.7, "centre_eV": -1.69, "lower_mark_eV": -4.2, "upper_mark_eV": -0.1}, "Pt 5d": {"electrons_per_atom": 9.0, "centre_eV": -3.4, "lower_mark_eV": -4.2, "upper_mark_eV": -2.4}}, "shares_within_0.3_eV_of_the_valence_band_top_percent": {"Zr 4d": 62, "Pt 5d": 7, "the rest": 31}, "shares_within_0.3_eV_of_the_conduction_band_bottom_percent": {"Pt 5d": 31, "Zr 4d": 28, "the rest": 41}, "shares_of_the_highest_filled_state_percent": {"Zr 4d": 68, "Pt 5d": 15, "the rest": 17}, "shares_of_the_lowest_empty_state_percent": {"Pt 5d": 42, "Zr 4d": 26, "the rest": 31}}, "structure": {"cell": {"a": 6.61}, "sites": [["Mg", "4a", 0, 0, 0], ["Mg", "4c", 0.25, 0.25, 0.25], ["Zr", "4b", 0.5, 0.5, 0.5], ["Pt", "4d", 0.75, 0.75, 0.75]], "relaxed_in": "r²SCAN", "starting_structure": "a calculated one from the Open Quantum Materials Database"}, "ground_state": {"method": "r²SCAN", "program": "our DFT code", "energy_above_hull_meV_per_atom": 30, "magnetic_order": "none"}, "notes_on_the_results": {"notes": ["The rest of the states lies in shells that aren't named, such as most elements' outer s, or in no orbital, as between the atoms. At the conduction-band bottom it is so large that the named shells are a poor description. Most metals' empty p shells aren't projected on, so their neighbours' counts and shares take in part of that weight."]}, "run_times": {"this_property": ["Our DFT code, r²SCAN single point with density of states (4 atoms, 8×8×8 k-mesh, 15×15×15 k-mesh for the density of states): 14 s on 4 vCPUs (AMD EPYC)."]}}